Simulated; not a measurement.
{"formula": "Cs2PbAt2Cl2", "space_group": "I4/mmm", "property": "effective masses", "method": {"name": "r²SCAN+rVV10 without spin–orbit coupling or phonons, as the bare bands' conductivity masses, averaged over each edge's carriers at 300 K", "program": "The DFT code and BoltzTraP2 26.3.1", "known_error": "Without spin–orbit coupling, masses in compounds of Tl, Pb, Bi, Po or At can be far off, and in our tests on two lead chalcogenides were about four times the measured ones or more."}, "notes": ["A carrier's mass is the harmonic mean over directions.", "The distance to the next band is the least at one k-point, among the states within 0.1 eV of the edge.", "Spin–orbit coupling on its heavy atoms can change the masses markedly.", "Values are capped at 50 mₑ. A heavier mass is only rough, and the interpolation's noise can make it far too light.", "Coordinates of k are in the reciprocal axes of the conventional cell.", "The remaining notes are on the crystal's structure and ground state.", "Nearly all the compounds of At from which the hull is built are copies of like elements' compounds, so a missing competing phase is likelier than usual.", "Spin–orbit coupling, left out unless a result names it, is strong in At. In our r²SCAN tests it raised four astatides' formation energies by 0.2 eV per At atom, lowered KAtF₄'s by as much, and narrowed the astatides' gaps by up to 0.9 eV.", "Without spin–orbit coupling, the gap in r²SCAN+rVV10 of a halide of Tl or Pb is typically about 10% too narrow.", "With spin–orbit coupling a gap in r²SCAN+rVV10 is usually too narrow, so it needn't be nearer the real one than the gap without."], "values": {"electron_mass_mₑ": 0.41, "electron_masses_by_direction_mₑ": {"in the ab plane": 0.29, "along c": 2.2}, "electron_density_of_states_mass_mₑ": 0.78, "effective_density_of_conduction_states_at_300_K_per_cm3": 1.7e+19, "conduction_bottom_at": "zone-boundary point k = (0.5, 0.5, 0)", "distance_to_the_next_conduction_band_eV": 0.0, "hole_mass_mₑ": 0.88, "hole_masses_by_direction_mₑ": {"in the ab plane": 0.58, "along c": "over 50"}, "hole_density_of_states_mass_mₑ": 1.7, "effective_density_of_valence_states_at_300_K_per_cm3": 5.6e+19, "valence_top_at": "zone-boundary point k = (0.5, 0.5, 0)", "distance_to_the_next_valence_band_eV": 0.41}, "structure": {"cell": {"a": 5.665, "c": 19.136}, "sites": [["Cs", "4e", 0, 0, 0.3747], ["Pb", "2a", 0, 0, 0], ["At", "4e", 0, 0, 0.171], ["Cl", "4c", 0, 0.5, 0]], "relaxed_in": "r²SCAN+rVV10", "starting_structure": "a guess, made by putting other elements into another crystal's structure, with its cell estimated from like compounds, by learned potentials and a fit to DFT's volumes"}, "ground_state": {"method": "r²SCAN+rVV10", "program": "dft", "energy_above_hull_meV_per_atom": 0, "magnetic_order": "none"}, "notes_on_the_results": {"notes": ["Holes, whose edge lies at the zone-boundary point k = (0.5, 0.5, 0): 0.58 mₑ in the ab plane and 530 along c, with a harmonic mean of 0.88. Their density-of-states mass, with all bands and valleys, is 1.71 mₑ. At the edge's own wavevector, the next band lies 0.51 eV lower. Among the states within 0.1 eV of the edge, that vertical distance falls to about 0.41 eV."]}, "run_times": {"this_property": ["r²SCAN+rVV10 single point with band energies (7 atoms, 32 k-points, bands at 27 k-points): 33 s on 4 vCPUs (Intel Xeon).", "r²SCAN+rVV10 single point with band energies, 5 runs (7 atoms, 32 k-points): from 14 s (bands at 83 k-points) to 37 s (bands at 320 k-points) on 16 vCPUs, summing to 1.9 min.", "BoltzTraP2, band interpolation and Boltzmann transport (7 atoms, 5 bands, 502 irreducible k-points): 14 s on 4 vCPUs (AMD EPYC).", "Together these used 33 vCPU-minutes."]}}